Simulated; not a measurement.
{"formula": "Nb4CAs2", "space_group": "Pbam", "property": "Bader charges", "method": {"name": "r²SCAN, with Bader's analysis of the density", "program": "our DFT code", "known_error": "In our tests on over 100 crystals, our DFT code's and VASP's mean charges of an element differed by 0.01 e in the median, and by about 0.3 e at most, in perchlorates, where our DFT code's match a calculation with all the electrons."}, "notes": ["A Bader charge is not an oxidation state: in a salt it's usually smaller, and in an alloy it also counts how the atoms share the space.", "Our own script averages the atoms' charges, and gives any maximum of the density on a bond between two like atoms of a non-metal or metalloid to those atoms.", "Electrons between the atoms, as in an electride, count as an atom's unless the density has a maximum there."], "structure": {"cell": {"a": 6.628, "b": 10.059, "c": 3.363}, "sites": [["Nb", "4g", 0.1234, 0.198, 0], ["Nb", "4h", 0.1945, 0.9322, 0.5], ["C", "2a", 0, 0, 0], ["As", "4h", 0.0778, 0.6521, 0.5]], "relaxed_in": "r²SCAN", "starting_structure": "a calculated one from the Alexandria database"}, "values": {"mean_charges_e": {"Nb": 1.11, "C": -1.89, "As": -1.27}, "mean_basin_volumes_Å3": {"Nb": 14.6, "C": 11.7, "As": 21.0}}, "ground_state": {"method": "r²SCAN", "program": "our DFT code", "energy_above_hull_meV_per_atom": 59, "magnetic_order": "none"}, "run_times": {"this_property": ["Our DFT code, r²SCAN single point with Bader charges (14 atoms, 384 k-points): 24 s on 16 vCPUs (Intel Xeon)."]}}